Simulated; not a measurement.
{"formula": "Y3Al5O12", "space_group": "Ia-3d", "property": "point defect", "of": {"defect": "Er on Y's site"}, "method": {"name": "HSE06 supercell at one k-point, with the atoms relaxed from where r²SCAN left them after a search in PBEsol, and corrected for its size, with r²SCAN's changes of energy in a larger supercell of 160 atoms, with the 4f electrons of Er held in the core, as many as Er³⁺ has", "program": "VASP 6.6.1, with our DFT code for the band gap and the permittivities, and pydefect 0.10.1 for the correction", "known_error": "This sort of defect wasn't checked systematically, but donors' levels deeper than 0.1 eV were 0.3 eV from measured ones on average, and anion vacancies' 0.5 eV; any level at which the 4f shell of Er gains or loses an electron is missing, and so is any charge that needs one; those tests had no larger supercell and no relaxation in the hybrid."}, "notes": ["An electron that might trap itself beside it wasn't sought.", "The remaining notes are on the crystal's structure and ground state.", "The gap in r²SCAN is typically 20 to 30% too narrow, by our tests."], "caution": "Some of these results are doubtful; see the notes after them.", "structure": {"cell": {"a": 12.01}, "sites": [["Y", "24c", 0.125, 0, 0.25], ["Al", "16a", 0, 0, 0], ["Al", "24d", 0.375, 0, 0.25], ["O", "96h", 0.0307, 0.0504, 0.6489]], "relaxed_in": "r²SCAN", "starting_structure": "a measured one from the Crystallography Open Database"}, "values": {"stable_charges": null, "transition_levels": null}, "ground_state": {"method": "r²SCAN", "program": "our DFT code", "energy_above_hull_meV_per_atom": 0, "magnetic_order": "none"}, "notes_on_the_results": {"notes": ["Charges from +2 to −2 were calculated, in a supercell of 80 atoms whose images lie 10.4 Å apart. There, at one mean-value k-point, away from Γ, VASP relaxed 19 defect structures with PBEsol, and then, with r²SCAN, the best at each charge that the defect held. A relaxation stops, often at its first step in the second functional, once it is predicted to gain under 4 meV more in the first or 8 meV in the second, and that gain is counted. One that runs out of steps may have up to 50 meV left. The size correction (after Kumagai and Oba) uses a static permittivity of 11.1.", "VASP then relaxed the perfect cell and three of the defect's structures in HSE06, on the same lattice. The perfect cell's atoms moved by up to 0.01 Å, which gained 0.02 eV, and the defect's structures were given the same moves beforehand. The valence-band top is the perfect cell's highest level, moved by r²SCAN's step from its k-point to the true top. The gap of 6.31 eV is HSE06's by our DFT code on r²SCAN's structure, plus the 0.05 eV by which relaxing widened it at the cell's k-point.", "With r²SCAN, VASP also relaxed the states that are stable or nearly so in a larger supercell, of 160 atoms whose images lie 12.0 Å apart, and corrected them likewise. That changed their energies by −0.02 eV at +2, −0.01 eV at +1 and 0.00 eV at 0. HSE06 wasn't run in that cell, and its energies at those charges are given the same changes.", "Its levels in HSE06 aren't settled, since not every run finished soundly.", "Counting from the valence-band top, the study from r²SCAN's energies, in HSE06's gap of 6.26 eV on r²SCAN's structure, has (+1/0) at 0.70 eV. That study's energy at a charge of +1 isn't plain r²SCAN's, whose self-interaction tends to spread a carrier. The trapped hole's energy is taken from its orbital, as calculated in the same structure without that carrier. Not all of that study's levels are settled.", "These further numbers aren't settled. A state at a charge of 0 isn't counted, since some of the charge is in a band. If it is counted, then by HSE06's own states, at +1 and 0, (+1/0) lies 0.14 eV above the valence-band top. The energy of so spread a hole depends on the cell. At its one k-point, the perfect crystal's highest filled level lies 0.09 eV below the valence-band top, and the hole gains up to 0.15 eV by exchange with itself."]}, "run_times": {"this_property": ["Our DFT code, r²SCAN single point (80 atoms, 3×3×3 k-mesh): 9 s on 16 vCPUs (AMD EPYC).", "Our DFT code, HSE06 single point with band energies (80 atoms, 2×2×2 k-mesh, bands at 1 k-point): 2.5 min on 32 vCPUs (AMD EPYC).", "Our DFT code, r²SCAN single point with band energies (80 atoms, 3×3×3 k-mesh, bands at 4 k-points): 14 s on 16 vCPUs (AMD EPYC).", "Our DFT code, r²SCAN DFPT Γ-point phonons, permittivity and Born charges with their ground state (80 atoms, 3×3×3 k-mesh, further k-points of its own for the field's response): 4.8 min on 16 vCPUs (AMD EPYC).", "pydefect, finite-size charge corrections, 27 runs: 2 to 4 s each on 4 vCPUs, summing to 56 s.", "Its runs, timed or not, include those on the perfect crystal, and the semilocal search for the defect's structures."]}}